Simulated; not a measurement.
{"formula": "RbTlMgCl4", "space_group": "P2_1/m", "property": "Bader charges", "method": {"name": "r²SCAN+rVV10, with Bader's analysis of the density", "program": "our DFT code", "known_error": "In our tests on over 100 crystals, our DFT code's and VASP's mean charges of an element differed by 0.01 e in the median, and by about 0.3 e at most, in perchlorates, where our DFT code's match a calculation with all the electrons."}, "notes": ["A Bader charge is not an oxidation state: in a salt it's usually smaller, and in an alloy it also counts how the atoms share the space.", "Our own script averages the atoms' charges, and gives any maximum of the density on a bond between two like atoms of a non-metal or metalloid to those atoms.", "The values leave out spin–orbit coupling.", "The remaining notes are on the crystal's structure and ground state.", "Without spin–orbit coupling, the gap in r²SCAN+rVV10 of a halide of Tl or Pb is typically about 10% too narrow.", "With spin–orbit coupling a gap in r²SCAN+rVV10 is usually too narrow, so it needn't be nearer the real one than the gap without."], "values": {"mean_charges_e": {"Rb": 0.88, "Tl": 0.75, "Mg": 1.71, "Cl": -0.83}, "mean_basin_volumes_Å3": {"Rb": 28.9, "Tl": 30.7, "Mg": 5.8, "Cl": 35.3}}, "structure": {"cell": {"a": 6.645, "b": 7.068, "c": 9.456, "beta": 111.52}, "sites": [["Rb", "2e", 0.1725, 0.25, 0.4102], ["Tl", "2e", 0.3265, 0.25, 0.9797], ["Mg", "2e", 0.705, 0.25, 0.7849], ["Cl", "2e", 0.8846, 0.25, 0.0489], ["Cl", "2e", 0.941, 0.25, 0.6573], ["Cl", "4f", 0.524, 0.4914, 0.2823]], "relaxed_in": "r²SCAN+rVV10", "starting_structure": "a calculated one from the Alexandria database"}, "ground_state": {"method": "r²SCAN+rVV10", "program": "our DFT code", "energy_above_hull_meV_per_atom": 55, "magnetic_order": "none"}, "run_times": {"this_property": ["Our DFT code, r²SCAN+rVV10 single point with Bader charges (14 atoms, 96 k-points): 15 s on 16 vCPUs (Intel Xeon)."]}}